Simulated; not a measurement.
{"formula": "Na2MnTi2Se6", "space_group": "C2/m", "property": "magnetic ground state among collinear orders", "method": {"name": "r²SCAN", "program": "dft", "known_error": "On insulators without a U in our tests, it told rightly whether a magnet has a net moment or is an antiferromagnet in 124 of 135, missed measured ordered moments by 0.4 μB on average, and gave an order to 9 of 22 that really have none. Its competing phases and elements may have used any of our builds. Put on one zero, their energies agreed within 0.13 meV per atom in nine of ten, but about one magnetic run in fifty ended in another state."}, "notes": ["The moments are spins alone, and a site's is that within a sphere whose radius is about 0.4 of its atom's shortest bond."], "caution": "Some of these results are doubtful; see the notes after them.", "structure": {"cell": {"a": 6.444, "b": 11.285, "c": 7.296, "beta": 106.88}, "sites": [["Na", "4g", 0, 0.162, 0], ["Mn", "2c", 0, 0, 0.5], ["Ti", "4h", 0, 0.3324, 0.5], ["Se", "4i", 0.2768, 0, 0.2916], ["Se", "8j", 0.241, 0.1726, 0.7096]], "relaxed_in": "r²SCAN", "starting_structure": "a calculated one from the Alexandria database"}, "values": {"magnetic_order": "ferromagnetic", "kind_of_order_is_decided_in_this_method": true, "net_moment_μB_per_formula_unit": 5.0, "magnetisation_T": 0.23, "site_moments_μB": {"Mn": 4.28, "Ti": 0.18}, "list_of_orders": [{"order": "spins opposed in all of the Mn–Mn pairs at 6.44 Å, half at 6.50 Å and all at 7.30 Å", "energy_meV_per_magnetic_atom": -1.2}, {"order": "spins opposed in all of the Mn–Mn pairs at 6.44 Å, half at 6.50 Å and none at 7.30 Å", "energy_meV_per_magnetic_atom": -0.8}, {"order": "spins opposed in none of the Mn–Mn pairs at 6.44 Å, all at 6.50 Å and none at 7.30 Å", "energy_meV_per_magnetic_atom": -0.2}, {"order": "spins opposed in none of the Mn–Mn pairs at 6.44 Å, all at 6.50 Å and all at 7.30 Å", "energy_meV_per_magnetic_atom": 0.0}, {"order": "parallel spins", "energy_meV_per_magnetic_atom": 0}]}, "ground_state": {"method": "r²SCAN", "program": "dft", "energy_above_hull_meV_per_atom": 1}, "notes_on_the_results": {"notes": ["By their coarse meshes of k-points, the list's energies can be several meV off.", "This is the lowest state found from six collinear starts. The list's distances and energies, per Mn, are from rougher runs with fewer k-points, on the structure relaxed from parallel spins. With the full k-points, and relaxed only where that promised a gain, the best other state lies 2.9 meV per Mn higher. The list leaves out further states, from +1.0 up.", "Without a U, the gap in r²SCAN of a compound with moments on an open d shell can be several times too narrow."]}}